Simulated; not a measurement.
{"formula": "Cd5(BO3)3Cl", "space_group": "Cm", "property": "Bader charges", "method": {"name": "r²SCAN, with Bader's analysis of the density", "program": "our DFT code", "known_error": "In our tests on over 100 crystals, our DFT code's and VASP's mean charges of an element differed by 0.01 e in the median, and by about 0.3 e at most, in perchlorates, where our DFT code's match a calculation with all the electrons."}, "notes": ["A Bader charge is not an oxidation state: in a salt it's usually smaller, and in an alloy it also counts how the atoms share the space.", "Our own script averages the atoms' charges, and gives any maximum of the density on a bond between two like atoms of a non-metal or metalloid to those atoms.", "The remaining notes are on the crystal's structure and ground state.", "The gap of an oxide of Zn, Cd, In or tetravalent Sn in r²SCAN is often half the real one."], "structure": {"cell": {"a": 8.208, "b": 16.065, "c": 3.487, "beta": 99.17}, "sites": [["Cd", "2a", 0, 0, 0], ["Cd", "4b", 0.0722, 0.3716, 0.2532], ["Cd", "4b", 0.1982, 0.1755, 0.6018], ["B", "2a", 0.332, 0, 0.6603], ["B", "4b", 0.3796, 0.3012, 0.0217], ["O", "2a", 0.1619, 0, 0.564], ["O", "4b", 0.0181, 0.1479, 0.0365], ["O", "4b", 0.2271, 0.3202, 0.8112], ["O", "4b", 0.3892, 0.2278, 0.2287], ["O", "4b", 0.4101, 0.076, 0.7047], ["Cl", "2a", 0.7615, 0, 0.3975]], "relaxed_in": "r²SCAN", "starting_structure": "a measured one from the Crystallography Open Database"}, "values": {"mean_charges_e": {"Cd": 1.36, "B": 2.41, "O": -1.49, "Cl": -0.61}, "mean_basin_volumes_Å3": {"Cd": 14.5, "B": 1.6, "O": 14.0, "Cl": 23.3}}, "ground_state": {"method": "r²SCAN", "program": "our DFT code", "energy_above_hull_meV_per_atom": 4, "magnetic_order": "none"}, "run_times": {"this_property": ["Our DFT code, r²SCAN single point with Bader charges (18 atoms, 180 k-points): 21 s on 16 vCPUs (AMD EPYC)."]}}